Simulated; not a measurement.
{"formula": "Hf3FeGa3Ge2", "space_group": "P-62m", "property": "orbital make-up of the electronic states", "method": {"name": "r²SCAN, with Löwdin's projections of the states", "program": "our DFT code", "known_error": "In our tests on 61 crystals, our DFT code and VASP agreed within 0.05 eV on a centre and 1 point on a share nine times in ten, but another choice of orbitals often changes a share by 10 to 60% of itself, and typically moves a centre by 0.1 eV, or by 0.3 for an early metal's d and 0.7 for a metal's p."}, "notes": ["Our DFT code projects the states on free atoms' orbitals, made orthogonal by Löwdin's method, and our own script averages over energy, so counts and shares are approximate.", "A shell's centre is the mean energy of the middle 80% of its filled states, over all its element's atoms, and its marks are the means around their 10% and 90% points. Its count includes its share of the bonds, so a formally empty shell has one too.", "Energies are from the Fermi level, and states are counted down to −12 eV, or −17 for Hf 5d, Ga 4s, Ga 4p, Ge 4s and Ge 4p. A shell may have gaps between its marks, so its centre is a mean and needn't be a level. Weight in a distant band can pull a mark far out, and the centre too.", "Densities of states are of both spins, and are converged to about 5%, except beside narrow peaks and in dips. Those at the Fermi level are averaged over about 0.1 eV, so beside a steep edge they take in its tail.", "The rest of the states lies in shells that aren't named, such as most elements' outer s, or in no orbital, as between the atoms. Most metals' empty p shells aren't projected on, so their neighbours' counts and shares take in part of that weight.", "These states are calculated without spin–orbit coupling, which would split Hf 5d.", "The remaining notes are on the crystal's structure and ground state.", "r²SCAN puts the magnetic metals Cr, Fe and Co too low in energy beside many of their compounds, so one that has been made can seem unstable, most of all where that element is among its competing phases.", "r²SCAN can give a metal moments that are too large, or that the real one lacks, and can choose the wrong order."], "structure": {"cell": {"a": 6.647, "c": 3.889}, "sites": [["Hf", "3f", 0.3931, 0, 0], ["Fe", "1a", 0, 0, 0], ["Ga", "3g", 0.767, 0, 0.5], ["Ge", "2d", "1/3", "2/3", 0.5]], "relaxed_in": "r²SCAN", "starting_structure": "a calculated one from the Alexandria database"}, "values": {"filled_shells": {"Hf 5d": {"electrons_per_atom": 3.1, "centre_eV": -2.98, "lower_mark_eV": -7.8, "upper_mark_eV": -0.6}, "Fe 3d": {"electrons_per_atom": 7.0, "centre_eV": -1.9, "lower_mark_eV": -3.6, "upper_mark_eV": -0.7}, "Ga 4s": {"electrons_per_atom": 1.0, "centre_eV": -7.65, "lower_mark_eV": -11.3, "upper_mark_eV": -2.8}, "Ga 4p": {"electrons_per_atom": 2.3, "centre_eV": -4.48, "lower_mark_eV": -9.8, "upper_mark_eV": -1.3}, "Ge 4s": {"electrons_per_atom": 1.2, "centre_eV": -9.96, "lower_mark_eV": -11.9, "upper_mark_eV": -5.2}, "Ge 4p": {"electrons_per_atom": 3.0, "centre_eV": -4.15, "lower_mark_eV": -7.8, "upper_mark_eV": -1.7}}, "states_at_the_fermi_level_per_eV_per_atom": 0.48, "mean_states_per_eV_per_atom_in_ranges_from_the_fermi_level": {"−1.5 to 0 eV": 0.48, "−0.3 to 0 eV": 0.47, "0 to 0.3 eV": 0.5, "0 to 1.5 eV": 0.52}, "shares_at_the_fermi_level_percent": {"Hf 5d": 53, "Fe 3d": 22, "Ga 4p": 11, "Ge 4p": 5, "Ga 4s": 2, "Ge 4s": 1, "the rest": 6}, "states_at_the_fermi_level_per_eV_per_atom_of_its_element": {"Hf 5d": 0.77, "Fe 3d": 0.95, "Ga 4s": 0.031, "Ga 4p": 0.15, "Ge 4s": 0.016, "Ge 4p": 0.12}}, "ground_state": {"method": "r²SCAN", "program": "our DFT code", "energy_above_hull_meV_per_atom": 121, "magnetic_order": "antiferromagnetic"}, "notes_on_the_results": {"notes": ["Within 1.5 eV of the Fermi level the density of states, per eV and atom and averaged over about 0.1 eV, is highest (0.88) at −1.15 eV. Within 1.5 eV of the Fermi level it is lowest (0.24) at −0.65 eV."]}, "run_times": {"this_property": ["Our DFT code, r²SCAN single point with density of states (18 atoms, 162 k-points, 1,020-point k-mesh for the density of states, spin-polarised): 7.8 min on 16 vCPUs (Intel Xeon)."]}}